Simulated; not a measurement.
{"formula": "K2SrCu(NO2)6", "space_group": "Fmmm", "property": "band gap and magnetic moments under pressure", "method": {"name": "r²SCAN, from cells of slightly less and more volume with the shape and atoms relaxed, at 0 K", "program": "dft", "known_error": "In our tests of r²SCAN on nine mostly stiff crystals without moments, the gap's dE/d ln V was on average 1.0 eV from the measured one and its dE/dP 7 meV per GPa, though a soft crystal's error per GPa can be many times that, and those tests say nothing of a magnet's slopes."}, "notes": ["The remaining notes are on the crystal's structure and ground state.", "r²SCAN can choose the wrong magnetic order, or give one to a crystal that really has none."], "caution": "Some of these results are doubtful; see the notes after them.", "structure": {"cell": {"a": 10.367, "b": 10.401, "c": 10.905}, "sites": [["K", "8f", 0.25, 0.25, 0.25], ["Sr", "4a", 0, 0, 0], ["Cu", "4b", 0, 0, 0.5], ["N", "8g", 0.3042, 0, 0], ["N", "8h", 0, 0.3044, 0], ["N", "8i", 0, 0, 0.2876], ["O", "16m", 0, 0.1022, 0.2268], ["O", "16n", 0.2424, 0, 0.0977], ["O", "16o", 0.1028, 0.2428, 0]], "relaxed_in": "r²SCAN", "starting_structure": "a measured one from the Crystallography Open Database"}, "values": {"gap_slope_with_pressure_meV_per_GPa": -31.0, "gap_slope_with_log_volume_eV": 1.07, "least_direct_gap_slope_with_log_volume_eV": 0.98, "log_moment_slope_with_log_volume": 0.0, "hydrostatic_bulk_modulus_GPa": 34.6}, "ground_state": {"method": "r²SCAN", "program": "dft", "energy_above_hull_meV_per_atom": 141, "band_gap_eV": 0.8, "magnetic_order": "antiferromagnetic"}, "notes_on_the_results": {"notes": ["With 2% less and more volume (steps of 0.02 in ln V), and the shape and atoms relaxed, in the same magnetic order, the pressure changes by +0.73 and −0.66 GPa, which is a bulk modulus of 34.6 GPa. Each 1% of volume changes a by 0.28%, b by 0.30% and c by 0.42%.", "The r²SCAN gap changes by −23 meV when squeezed and by +20 meV when stretched, so dE/d ln V is 1.07 eV and dE/dP is −31.0 meV per GPa.", "The least direct gap changes by −21 meV when squeezed and by +18 meV when stretched, so its dE/d ln V is 0.98 eV and its dE/dP is −28.2 meV per GPa.", "The integral of the spin density's size, which is 0.05 μB per atom, changes by 0.00% when squeezed and by 0.00% when stretched, so d ln m/d ln V is 0.00.", "A slope of under 1 eV in the volume is within the method's error, so even its sign is unsure.", "The remaining notes are on the crystal's structure and ground state.", "The spins lie 7.3 Å or more apart and hardly couple, so they would be paramagnetic at all but the lowest temperatures.", "Without a U, the gap in r²SCAN of a compound with moments on an open d shell can be several times too narrow."]}, "run_times": {"this_property": ["r²SCAN relaxation in a fixed cell, 8 runs (44 atoms, 72 k-points, spin-polarised): from 27 s (1 step) to 57 s (5 steps) on 16 vCPUs (AMD EPYC), summing to 5.2 min.", "r²SCAN single point with band energies, 3 runs (44 atoms, 72 k-points, bands at 15 k-points, spin-polarised): 25 to 32 s each on 16 vCPUs (AMD EPYC), summing to 85 s.", "Together these used 1.8 vCPU-hours."]}}